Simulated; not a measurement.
{"formula": "Cu2CdGeSe2S2", "space_group": "Fmm2", "property": "self-trapping of a carrier as a small polaron", "of": {"carrier": "electron"}, "method": {"name": "r²SCAN supercell at one k-point, searched from several distortions in PBEsol, with the carrier's self-interaction avoided by taking its energy from an orbital of the distorted, neutral cell and its forces from a run with a twentieth of it", "program": "VASP 6.6.1, with our DFT code for the permittivities", "known_error": "In 34 cases in oxides and halides, of which only three were free holes, it agreed with measurement on whether a carrier traps itself."}, "notes": ["A starting distortion around a single atom was calculated for Ge and Cu, and for no other element.", "Only a few of the crystal's bonds and sites were distorted, so a trap elsewhere isn't ruled out.", "The remaining notes are on the crystal's structure and ground state.", "r²SCAN puts Cu's and Ag's filled d levels too high, so such a compound's gap is typically 0.6 to 1.1 eV too narrow, and can close."], "structure": {"cell": {"a": 7.944, "b": 7.976, "c": 10.792}, "sites": [["Cu", "8b", 0.25, 0.25, 0], ["Cd", "4a", 0, 0, 0.228], ["Ge", "4a", 0, 0, 0.7329], ["Se", "8c", 0, 0.2324, 0.8714], ["S", "8d", 0.2248, 0, 0.6024]], "relaxed_in": "r²SCAN", "starting_structure": "a calculated one from the Open Quantum Materials Database"}, "values": {"trapping_energy_eV": 0.0}, "ground_state": {"method": "r²SCAN", "program": "our DFT code", "energy_above_hull_meV_per_atom": 16, "magnetic_order": "none"}, "notes_on_the_results": {"notes": ["The supercell has 48 atoms, and its images lie 10.4 Å apart. In that cell, at one mean-value k-point, away from Γ, VASP relaxed two starting distortions with PBEsol, in which none bound the electron, and then the likeliest of them with r²SCAN. In r²SCAN, at that k-point, the undistorted cell's lowest empty orbital is 30% on Ge, 29% on Se, 26% on S, 10% on Cu and 5% on Cd, counting only what lies within spheres about the atoms, which would miss much of it if it is s-like.", "No self-trapped electron was found. From the likeliest starting structure it spread too far to count as localised in both functionals, even when the forces that it exerts on the atoms were artificially increased. So the trapping energy is given as 0. A large polaron, wider than the cell, isn't ruled out."]}, "run_times": {"this_property": ["Our DFT code, r²SCAN single point (8 atoms, 4×4×4 k-mesh): 10 s on 4 vCPUs (Intel Xeon).", "Our DFT code, r²SCAN DFPT permittivity and Born charges with their ground state (8 atoms, 4×4×4 k-mesh): 14 min on 4 vCPUs (Intel Xeon).", "Our DFT code, r²SCAN DFPT Γ-point phonons with their ground state (8 atoms, 4×4×4 k-mesh): 67 s on 16 vCPUs (Intel Xeon)."]}}